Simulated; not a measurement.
{"formula": "ScOs3B4", "space_group": "Cmcm", "property": "relaxed structure and formation energy", "method": {"name": "r²SCAN", "program": "our DFT code", "known_error": "On alloys and other crystals with few anions or none in our tests, it missed measured formation enthalpies by 0.05 eV per atom and volumes by 1.5% on average. Its competing phases and elements may have used one too. Put on one zero, their energies agreed within 0.13 meV per atom in nine of ten, but about one magnetic run in fifty ended in another state."}, "notes": ["A learned potential took the relaxation's first steps, and DFT finished it. No distortion of lower symmetry was looked for, except any that an order of spins or orbitals brings, so the crystal may be unstable against one.", "The values with spin–orbit coupling rest on a further run, with no atom moved. All the others leave it out. In our tests on six compounds, our DFT code and VASP differed by 0.01 eV per atom on average in the coupling's effect on the formation energy.", "The hull is built from a list of measured and predicted phases of these elements, in the same method. Most of those were relaxed by a learned potential and then loosely by DFT, which in a few left the potential's cell as it was.", "In our tests the cohesive energies of 22 transition metals missed by 0.4 eV per atom on average, and a compound carries its elements' errors in proportion.", "The states at the Fermi level are averaged over about 0.1 eV.", "A label such as Os1 counts that element's sites, in the structure's order.", "The formation energy is relative to hcp Sc (ferromagnetic in r²SCAN, unlike the real metal; the moments lower it by about 40 meV per atom), hcp Os and α-rhombohedral B.", "Our list of phases has no other structure of this formula, so none was compared."], "values": {"formation_energy_eV_per_atom": -0.497, "energy_above_hull_meV_per_atom": 27, "cohesive_energy_eV_per_atom": 7.14, "band_gap_eV": 0.0, "states_at_fermi_level_per_eV_per_atom": 0.2, "unenhanced_sommerfeld_coefficient_mJ_per_K2_per_mol_of_atoms": 0.46, "density_g_per_cm3": 12.82, "volume_Å3_per_atom": 10.67, "magnetic_order": "none", "formation_energy_with_spin_orbit_eV_per_atom": -0.479, "band_gap_with_spin_orbit_eV": 0.0, "states_at_fermi_level_with_spin_orbit_per_eV_per_atom": 0.21, "dimensions_of_bonding": 3, "is_polar": false, "nearest_neighbours_Å": {"B–B": 2.03, "Os–B": 2.19, "Sc–B": 2.59}, "neighbours": {"Sc": "6 B (4 at 2.59 and 2 at 2.89 Å), 8 Os (4 at 2.87 and 4 at 2.99 Å) and 2 Sc at 2.95 Å [2 more B at 3.02 Å]", "Os1": "6 B (2 at 2.20 and 4 at 2.21 Å), 4 Sc at 2.87 Å and 4 Os (2 at 2.87 and 2 at 2.95 Å)", "Os2": "6 B at 2.19 to 2.24 Å, 6 Os at 2.78 to 2.95 Å and 2 Sc at 2.99 Å", "B1": "6 Os (4 at 2.20 and 2 at 2.21 Å) and 2 Sc at 2.89 Å", "B2": "4 B at 2.03 Å and 4 Os (2 at 2.20 and 2 at 2.24 Å)", "B3": "2 B at 2.03 Å, 4 Os (1 at 2.19, 1 at 2.21 and 2 at 2.23 Å) and 2 Sc at 2.59 Å"}, "lowest_mixture_of_other_formulas": [{"formula": "Sc2OsB6", "space_group": "Pbam", "share_of_atoms": 0.562, "formation_energy_eV_per_atom": -0.815, "structure_is_from": "OQMD"}, {"formula": "OsB", "space_group": "P-6m2", "share_of_atoms": 0.25, "formation_energy_eV_per_atom": -0.264, "structure_is_from": "the Materials Project"}, {"formula": "Os", "share_of_atoms": 0.188}], "energy_above_that_mixture_meV_per_atom": 27}, "measured": ["Measured at an unlisted temperature: a = 2.950 Å, b = 11.797 Å and c = 9.819 Å (Schiffer and Jung, Journal of Solid State Chemistry, 2000; COD 1511504). The relaxed volume is 0.1% smaller. In the measured cell, the relaxed fractional coordinates put every atom within 0.05 Å of its measured place.", "Measured: volume 10.68 Å³/atom (diffraction)."], "structure": {"cell": {"a": 2.947, "b": 11.804, "c": 9.816}, "sites": [["Sc", "4a", 0, 0, 0], ["Os", "4c", 0, 0.4887, 0.25], ["Os", "8f", 0, 0.2986, 0.6083], ["B", "4c", 0, 0.1288, 0.25], ["B", "4c", 0, 0.8503, 0.25], ["B", "8f", 0, 0.3433, 0.1084]], "relaxed_in": "r²SCAN", "before_relaxation": {"source": "a measured one from the Crystallography Open Database", "space_group": "Cmcm", "cell": {"a": 2.95, "b": 11.797, "c": 9.819}, "sites": [["Sc", "4a", 0, 0, 0], ["Os", "4c", 0, 0.4894, 0.25], ["Os", "8f", 0, 0.2986, 0.6082], ["B", "4c", 0, 0.132, 0.25], ["B", "4c", 0, 0.854, 0.25], ["B", "8f", 0, 0.347, 0.108]]}}, "notes_on_the_results": {"notes": ["The relaxed crystal is itself among the listed phases, one from the Materials Project, and the Materials Project or the COD lists a sample in its space group.", "No lower state came from starting with parallel spins."]}, "run_times": {"relaxation_and_ground_state": ["Our DFT code, r²SCAN single point, 4 runs (16 atoms): from 14 s (81 k-points, spin-polarised) to 23 s (180 k-points, spin-polarised, light settings) on 4 vCPUs (AMD EPYC), summing to 73 s.", "Our DFT code, r²SCAN single point (16 atoms, 640 k-points): 11 s on 16 vCPUs (AMD EPYC).", "Our DFT code, r²SCAN relaxation (16 atoms, 240 k-points, 6 steps): 10 s on 16 vCPUs (AMD EPYC).", "Our DFT code, r²SCAN single point with band energies (16 atoms, 324 k-points, bands at 274 k-points): 13 s on 16 vCPUs (AMD EPYC).", "Our DFT code, r²SCAN single point with density of states (16 atoms, 135 k-points, 1,080-point k-mesh for the density of states): 11 s on 16 vCPUs (AMD EPYC).", "Our DFT code, r²SCAN+SOC single point with density of states (16 atoms, 135 k-points, 1,080-point k-mesh for the density of states): 38 s on 16 vCPUs (AMD EPYC).", "Together these used 27 vCPU-minutes."]}}